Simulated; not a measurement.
{"formula": "MnRhSi", "space_group": "P-62m", "property": "Bader charges", "method": {"name": "r²SCAN, with Bader's analysis of the density", "program": "our DFT code", "known_error": "In our tests on over 100 crystals, our DFT code's and VASP's mean charges of an element differed by 0.01 e in the median, and by about 0.3 e at most, in perchlorates, where our DFT code's match a calculation with all the electrons."}, "notes": ["Sites are numbered by element in the order of the structure's list, and are given only where an element's atoms differ by 0.05 e or more.", "A Bader charge is not an oxidation state: in a salt it's usually smaller, and in an alloy it also counts how the atoms share the space.", "Our own script averages the atoms' charges, and gives any maximum of the density on a bond between two like atoms of a non-metal or metalloid to those atoms.", "Electrons between the atoms, as in an electride, count as an atom's unless the density has a maximum there.", "The remaining notes are on the crystal's structure and ground state.", "r²SCAN can give a metal moments that are too large, or that the real one lacks, and can choose the wrong order.", "r²SCAN's large moments on Mn made several metals' volumes over 5% too large in our tests."], "structure": {"cell": {"a": 6.363, "c": 3.545}, "sites": [["Mn", "3f", 0.4071, 0, 0], ["Rh", "3g", 0.7424, 0, 0.5], ["Si", "1a", 0, 0, 0], ["Si", "2d", "1/3", "2/3", 0.5]], "relaxed_in": "r²SCAN", "starting_structure": "a calculated one from the Open Quantum Materials Database"}, "values": {"mean_charges_e": {"Mn": 0.85, "Rh": -1.01, "Si": 0.16}, "charges_of_unlike_sites_e": {"Si1": 0.51, "Si2": -0.01}, "mean_basin_volumes_Å3": {"Mn": 11.0, "Rh": 17.6, "Si": 12.9}}, "ground_state": {"method": "r²SCAN", "program": "our DFT code", "energy_above_hull_meV_per_atom": 0, "magnetic_order": "ferromagnetic"}, "run_times": {"this_property": ["Our DFT code, r²SCAN single point with Bader charges (9 atoms, 896 k-points, spin-polarised): 2.5 min on 4 vCPUs (AMD EPYC)."]}}